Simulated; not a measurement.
{"film": "densified amorphous SiO₂", "guest": "Sn", "charge": "+1", "method": "Plane-wave PAW DFT in our DFT code, at Γ, in fixed periodic cells with one added atom of the guest. Many starts were proposed by a learned potential, and r²SCAN found every structure here, with a cutoff of 330 eV, coarse grids and a held total spin. Energies are single points at those structures, with a free spin and the program's search for lower electronic states, in r²SCAN, r²SCAN+rVV10 and PBEsol at 570 eV, and in HSE06 and DD-PBE0 at 510 eV. (The cutoffs are smooth, and the program's warnings quote their upper ends, 10% higher.) Another method may prefer another site, spin or path than r²SCAN's. DD-PBE0 is PBE0 with 1/ε∞ of exact exchange, here 0.43. A full shell with a wide gap was tested for a magnetic state only in r²SCAN. There is no spin–orbit coupling, and no thermal or zero-point term. A cell's highest filled and lowest empty Kohn–Sham levels are given where they lie at the guest, shifted for its images, which can put them outside the gap.", "cells": "The film is modelled by 5 periodic cells, with no surface, which were chosen from 12 for a low energy and a wide gap. Each was built from chosen groups, with no dangling bond, by Wooten, Winer and Weaire's bond switching on our own rough springs, at a chosen 2.7 g/cm³, so its chemistry is assumed, and a deposited film has more defects. The learned potential PET-MAD-S 1.6 then relaxed each, with or without a brief anneal, and kept whichever of 40 or more local disturbances lowered it, and r²SCAN+rVV10 relaxed it to zero stress. This record uses 2 of them.", "check_against_measurements": "This film and charge haven't been checked. In the method's main check, which it missed, singly charged ions' barriers in SiO₂ and As₂Se₃ were about a quarter too low. Six looser comparisons were from 56% too low to 31% too high, and four disputed or doubtful measurements were missed by factors of 2 to 9.", "known_errors": "Cells' barriers scatter by a median 21% of their mean. A missed chain leaves a barrier too high, and a missed site too low. Searched twice as hard from another seed, 11 barriers under 2.8 eV moved by a mean of 7% (37% at worst). Higher ones are usually too high: 11 moved by a mean of 12% (39% at worst), mostly downwards. The RPA, at r²SCAN's structures, differed from 113 full shells' barriers by a mean of 4%, and VASP's r²SCAN from 14 barriers by 1%. In cells four times as large, 9 barriers at charge +1 moved by a mean of 1.4%, and 3 other saddles weren't found again. Real films have rarer and deeper traps, and other defects, than a few small cells do.", "film_alone": {"atoms_in_a_cell": {"Si": 40, "O": 80}, "density_g_per_cm3": 2.57, "r²SCAN_permittivity_at_Γ_as_a_median_of_three_cells": {"static": 4.32, "optical": 2.33}, "gap_at_Γ_eV": {"r²SCAN": 6.37, "r²SCAN+rVV10": 6.26, "PBEsol": 5.62, "HSE06": 7.54, "DD-PBE0": 10.23}}, "definitions": "A cell's barrier is the highest top on the lowest chain of hops found that takes the guest from its lowest site to a site at least 10 Å away, and counts from the lowest site. The search, in r²SCAN, pulled the guest from the low sites in many directions, ran elastic bands between some of them, converged the saddles that mattered, and relaxed to both sides of each. The other methods were run only at the first site and r²SCAN's one or two highest tops, so they can miss their own highest. It's that atom's own barrier, with no field and no other defect. The charge is the whole cell's, and the barrier has no correction for its images. The film's strain energy is that of its atoms as they stand, with the guest taken away, over the untouched film. Its lasting change compares the last site with the first, each emptied and relaxed. Two of the film's atoms count as bonded up to 0.33 Å over their covalent radii's sum, unless both are Si, Ge, B or P and they share two or more N, O or C neighbours. A bond is listed as broken or made only if their distance also changes by over 0.5 Å, and a metal's contacts with metals, Si or Ge aren't listed.", "this_charge's_mean_energy_over_the_stablest_at_mid-gap_eV": {"r²SCAN": 0.0, "HSE06": 0.05}, "mean_barrier_eV": {"r²SCAN": 1.97, "r²SCAN+rVV10": 1.94, "PBEsol": 1.7, "HSE06": 2.0, "DD-PBE0": 2.02}, "methods_spread_percent_of_r²SCAN's": 16, "methods_agree_on_the_cells'_order": true, "rates": {"about": "log₁₀ of the rate a second of such a move, from each method's mean barrier, with an assumed prefactor of 10¹³ a second, no field, and the film and the charge unchanged. An error of 0.2 eV is 1.5 powers of ten at 400 °C.", "100 °C": {"r²SCAN": -13.6, "r²SCAN+rVV10": -13.2, "PBEsol": -10.0, "HSE06": -14.0, "DD-PBE0": -14.3, "r²SCAN's_slowest_and_fastest_cells": [-15.3, -11.9]}, "400 °C": {"r²SCAN": -1.7, "r²SCAN+rVV10": -1.5, "PBEsol": 0.3, "HSE06": -2.0, "DD-PBE0": -2.1, "r²SCAN's_slowest_and_fastest_cells": [-2.7, -0.8]}}, "by_cell": {"cell 1": {"search": "218 pulls and 15 bands met 34 sites and 8 converged saddles, in 4,720 force calls, of which the last 3,902 gained little or nothing.", "barrier_eV": {"r²SCAN": 2.09, "r²SCAN+rVV10": 2.07, "PBEsol": 1.79, "HSE06": 2.14, "DD-PBE0": 2.19}, "r²SCAN": {"lowest_site": {"film's_bonds_changed": "none", "neighbours_Å": "O 2.47, O 2.53, O 2.58", "guest's_Bader_charge_e": 0.89, "cell's_moment_μB": 1.0, "guest's_Hirshfeld_moment_μB": 0.7, "highest_filled_level": {"over_the_film's_valence_edge_eV": 3.33, "share_on_the_guest": 0.64}, "lowest_empty_level": {"over_the_film's_valence_edge_eV": 4.79, "share_on_the_guest": 0.53}, "film's_strain_energy_eV": 0.47, "atoms_within_3.6_Å_of_the_guest_xyz": "O 0.62 -1.57 1.80; O -2.43 -0.44 0.56; O 2.17 -1.38 -0.20; O 1.64 1.56 -1.63; O -1.95 -1.68 -1.80; Si 1.88 -2.37 1.06; O 1.43 2.84 0.62; Si -3.06 -1.00 -0.87; O -2.01 1.48 2.26; Si 2.51 2.34 -0.46; Si 0.57 2.50 -2.47; O 1.57 -1.55 -2.79; O -0.69 1.70 -3.10"}, "highest_top": {"distance_from_the_lowest_site_Å": 5.8, "film's_bonds_changed_since_then": "none", "neighbours_Å": "O 2.23, O 2.42, O 2.65", "guest's_Bader_charge_e": 0.85, "cell's_moment_μB": 1.0, "guest's_Hirshfeld_moment_μB": 0.64, "highest_filled_level": {"over_the_film's_valence_edge_eV": 3.61, "share_on_the_guest": 0.59}, "lowest_empty_level": {"over_the_film's_valence_edge_eV": 5.22, "share_on_the_guest": 0.54}, "film's_strain_energy_eV": 1.4, "atoms_within_3.6_Å_of_the_guest_xyz": "O 1.68 -0.20 -1.44; O -0.37 2.32 0.59; O -0.32 -2.17 -1.48; O -2.32 0.69 1.15; O -2.38 -0.47 -1.32; Si -1.37 1.85 1.80; Si 2.61 -1.40 -0.77; O 1.88 2.31 -0.69; O 1.69 -2.55 -0.09; O -0.79 -2.81 0.98; Si 2.06 1.32 -1.96; Si 0.19 -3.13 -0.26; Si -3.26 -0.01 -0.01; Si -1.86 -1.90 -1.91; O -0.47 1.28 3.03; Si 0.90 3.26 0.16; O 3.32 -0.68 0.48"}, "hops": [{"top_eV": 1.06, "neighbours_at_the_top_Å": "O 2.38, O 2.50", "next_site_eV": 0.23, "neighbours_there_Å": "O 2.56, O 2.57, O 2.59", "guest_moves_Å": 6.3, "film's_largest_move_Å": 0.2, "lesser_sites_passed": 2}, {"top_eV": 2.09, "neighbours_at_the_top_Å": "O 2.23, O 2.42, O 2.65", "next_site_eV": 0.0, "neighbours_there_Å": "O 2.58, O 2.59, O 2.63, O 2.63", "guest_moves_Å": 7.6, "film's_largest_move_Å": 0.2, "lesser_sites_passed": 3}, {"top_eV": 1.05, "neighbours_at_the_top_Å": "O 2.27, O 2.60", "next_site_eV": 0.86, "neighbours_there_Å": "O 2.38, O 2.43, O 2.58", "guest_moves_Å": 2.8, "film's_largest_move_Å": 0.5}], "film's_bonds_changed_at_the_end": "none", "lasting_change_in_the_film_eV": 0.0}}, "cell 2": {"search": "218 pulls and 9 bands met 28 sites and 4 converged saddles, in 4,665 force calls, of which the last 3,832 gained little or nothing.", "barrier_eV": {"r²SCAN": 1.84, "r²SCAN+rVV10": 1.82, "PBEsol": 1.61, "HSE06": 1.87, "DD-PBE0": 1.86}, "r²SCAN": {"lowest_site": {"film's_bonds_changed": "none", "neighbours_Å": "O 2.42, O 2.52", "guest's_Bader_charge_e": 0.89, "cell's_moment_μB": 1.0, "guest's_Hirshfeld_moment_μB": 0.74, "highest_filled_level": {"over_the_film's_valence_edge_eV": 2.68, "share_on_the_guest": 0.69}, "lowest_empty_level": {"over_the_film's_valence_edge_eV": 4.27, "share_on_the_guest": 0.58}, "film's_strain_energy_eV": 0.38, "atoms_within_3.6_Å_of_the_guest_xyz": "O 1.31 -0.56 1.95; O -0.62 2.36 0.64; O -2.49 -0.10 -1.15; Si -1.81 2.20 1.80; O -1.27 1.22 2.99; O -2.61 -2.21 0.63; O 0.54 -2.44 -2.43; Si 2.99 -0.41 1.81"}, "highest_top": {"distance_from_the_lowest_site_Å": 6.6, "film's_bonds_changed_since_then": "none", "neighbours_Å": "O 2.34, O 2.42", "guest's_Bader_charge_e": 0.85, "cell's_moment_μB": 1.0, "guest's_Hirshfeld_moment_μB": 0.74, "highest_filled_level": {"over_the_film's_valence_edge_eV": 3.18, "share_on_the_guest": 0.68}, "lowest_empty_level": {"over_the_film's_valence_edge_eV": 4.24, "share_on_the_guest": 0.55}, "film's_strain_energy_eV": 1.01, "atoms_within_3.6_Å_of_the_guest_xyz": "O -0.25 -2.01 -1.17; O -0.57 2.33 0.33; O 1.20 1.24 2.07; Si 0.94 -2.77 -0.31; Si -0.06 2.26 1.91; O 0.36 -2.79 1.20; Si -1.35 2.50 -1.13; O -2.45 1.30 -1.30; O -0.13 2.19 -2.15; O 2.35 -1.96 -0.34; O 3.25 0.23 0.85; Si -1.75 -2.30 -1.79; O -1.33 1.66 2.67; O -2.17 -0.95 -2.52"}, "hops": [{"top_eV": 1.62, "neighbours_at_the_top_Å": "O 2.24, O 2.56", "next_site_eV": 0.3, "neighbours_there_Å": "O 2.33, O 2.56", "guest_moves_Å": 5.7, "film's_largest_move_Å": 0.1, "lesser_sites_passed": 1}, {"top_eV": 1.84, "neighbours_at_the_top_Å": "O 2.34, O 2.42", "next_site_eV": 0.34, "neighbours_there_Å": "O 2.46, O 2.61", "guest_moves_Å": 5.0, "film's_largest_move_Å": 0.2}, {"top_eV": 1.08, "neighbours_at_the_top_Å": "O 2.26, O 2.48", "next_site_eV": 0.83, "neighbours_there_Å": "O 2.37, O 2.56", "guest_moves_Å": 3.1, "film's_largest_move_Å": 0.3}], "film's_bonds_changed_at_the_end": "none", "lasting_change_in_the_film_eV": 0.0}}}, "run_times": ["further relaxations at one charge, in r²SCAN at the searches' cutoff, in our DFT code, 2 runs (121 atoms): 75 to 89 s each on one H100.", "a stretch of the search for hops, in r²SCAN at the searches' cutoff, in our DFT code, 2 runs (121 atoms): 1,075 to 1,077 s each on one H100.", "bands that could complete a lower chain, in r²SCAN at the searches' cutoff, in our DFT code (121 atoms): 75 s on one H100.", "single points in r²SCAN, with the search for lower states, in our DFT code, 4 runs (120 to 121 atoms): 104 to 664 s each on 8 vCPUs (AMD EPYC 9755).", "single points in r²SCAN, then r²SCAN+rVV10, then PBEsol, with the search for lower states, in our DFT code, 4 runs (121 atoms): 213 to 286 s each on 8 vCPUs (AMD EPYC 9755).", "single points in HSE06, then DD-PBE0, with the search for lower states, in our DFT code, 4 runs (121 atoms): 23 to 40 s each on one H100.", "relaxations of the film with the guest taken out, in r²SCAN at the searches' cutoff, in our DFT code, 2 runs (120 atoms): 145 to 164 s each on 4 vCPUs (AMD EPYC 9755)."]}